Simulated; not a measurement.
{"formula": "CsOH·2H2O", "space_group": "Pca2_1", "property": "point defect", "of": {"defect": "O vacancy", "site": ["O", "4a", 0.197, 0.1921, 0.6934]}, "method": {"name": "HSE06 supercell at one k-point, with the atoms held where r²SCAN left them after a search in PBEsol, and corrected for its size", "program": "VASP 6.6.1, with our DFT code for the band gap and the permittivities, and pydefect 0.10.1 for the correction", "known_error": "Seven anion vacancies' levels were 0.5 eV from measured ones on average."}, "notes": ["The remaining notes are on the crystal's structure and ground state.", "The gap in r²SCAN is typically 20 to 30% too narrow, by our tests."], "caution": "Some of these results are doubtful; see the notes after them.", "values": {"host_band_gap_eV": 6.43, "stable_charges": [2, 0], "further_charges_may_be_stable": true, "transition_levels": [{"charges": "+2/0", "above_valence_band_eV": 3.77, "below_conduction_band_eV": 2.65}]}, "structure": {"cell": {"a": 13.205, "b": 6.745, "c": 9.038}, "sites": [["Cs", "4a", 0.0797, 0.0623, 0], ["Cs", "4a", 0.154, 0.4028, 0.3882], ["O", "4a", 0.0093, 0.3114, 0.6728], ["O", "4a", 0.0597, 0.6843, 0.7395], ["O", "4a", 0.1255, 0.5251, 0.0047], ["O", "4a", 0.1448, 0.8955, 0.3614], ["O", "4a", 0.197, 0.1921, 0.6934], ["O", "4a", 0.2287, 0.8069, 0.6252], ["H", "4a", 0.0341, 0.7507, 0.2454], ["H", "4a", 0.0439, 0.5447, 0.7108], ["H", "4a", 0.0719, 0.5864, 0.0708], ["H", "4a", 0.108, 0.5795, 0.9071], ["H", "4a", 0.1267, 0.7213, 0.692], ["H", "4a", 0.1232, 0.2265, 0.686], ["H", "4a", 0.1777, 0.8663, 0.4588], ["H", "4a", 0.1962, 0.8669, 0.2844], ["H", "4a", 0.2051, 0.0529, 0.6644], ["H", "4a", 0.2246, 0.707, 0.0889]], "relaxed_in": "r²SCAN", "starting_structure": "a measured one from the Crystallography Open Database"}, "ground_state": {"method": "r²SCAN", "program": "our DFT code", "energy_above_hull_meV_per_atom": 0, "magnetic_order": "none"}, "notes_on_the_results": {"notes": ["Charges from +2 to 0 were calculated, in a supercell of 144 atoms whose images lie 11.3 Å apart. There, at one mean-value k-point, away from Γ, VASP relaxed nine defect structures with PBEsol, and then, with r²SCAN, the best at each charge that the defect held. A relaxation stops, often at its first step in the second functional, once it is predicted to gain under 4 meV more in the first or 8 meV in the second, and that gain is counted. One that runs out of steps may have up to 50 meV left. The size correction (after Kumagai and Oba) uses a static permittivity of 6.6 to 10.0 by axis. Of three sites it is on the one that is lowest at a charge of +2, by 0.14 and 0.21 eV in PBEsol. Its other charges were started only there, and on another site its levels may differ. Of the six sites that O has, only three were calculated.", "VASP then ran HSE06 on three of the defect's structures and on the perfect cell, with the atoms held. Those are the states that were stable in r²SCAN or might become so, and the hybrid hasn't tested any other charge. The valence-band top is the perfect cell's highest level, moved by r²SCAN's step from its k-point to the true top, and the gap of 6.4 eV is HSE06's by our DFT code.", "As the Fermi level rises through the gap, the defect's charge goes from +2 to 0. (+2/0) lies 3.77 eV above the valence-band top and 2.65 eV below the conduction-band bottom. It takes more than one electron at once (negative U), and there the charge +1 lies 1.41 eV higher. No negative state was found to be stable in the gap.", "Counting from the valence-band top, the study from r²SCAN's energies, in the same gap, has (+2/0) at 3.60 eV.", "At a charge of +2, its 2 nearest H (at first 0.99 Å away) move by 0.4 to 0.7 Å outwards. At a charge of 0, its 2 nearest H (at first 0.99 Å away) move about 0.55 Å inwards.", "No run was made at a negative charge, since the search stops where PBEsol shows no level of the defect's own for more electrons, so such a state isn't ruled out.", "HSE06 often makes so wide a gap too narrow, by a few tenths of an eV or, in the widest, by over 2 eV, so levels may lie further from one edge or both than is given, and one just inside the true gap may be missed."]}, "run_times": {"this_property": ["Our DFT code, r²SCAN single point (72 atoms, 12 k-points): 23 s on 16 vCPUs (Intel Xeon).", "Our DFT code, HSE06 single point (72 atoms, 8 k-points): 76 s on 32 vCPUs (AMD EPYC).", "Our DFT code, r²SCAN single point with band energies (72 atoms, 32 k-points, bands at 4 k-points): 21 s on 16 vCPUs (Intel Xeon).", "Our DFT code, r²SCAN DFPT Γ-point phonons, permittivity and Born charges with their ground state (72 atoms, 12 k-points, further k-points of its own for the field's response): 4.8 min on 16 vCPUs (Intel Xeon).", "pydefect, finite-size charge corrections, 10 runs: 2 to 4 s each on 4 vCPUs, summing to 29 s.", "Its runs, timed or not, include those on the perfect crystal, and the semilocal search for the defect's structures."]}}